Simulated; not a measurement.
{"formula": "Eu2F5", "space_group": "C2/c", "property": "plasma frequency and Fermi velocity", "method": {"name": "r²SCAN", "program": "The DFT code and BoltzTraP2 26.3.1", "known_error": "In our tests on 28 metals, its plasma frequencies missed the measured ones by 13% in the median and were mostly too high, most of all in the magnets Fe and FeSn, at 1.7 and 2.6 times the measured."}, "notes": ["BoltzTraP2 interpolated the bands from 768 irreducible k-points. The sums over the Fermi surface are at 300 K, without spin–orbit coupling. The plasma frequency is Drude's, unscreened. All electrons are taken to have one mean free path λ, which isn't calculated. Correlations that make electrons heavier are left out.", "r²SCAN puts europium's filled 4f states too high, so the real crystal may be a semiconductor, with no Fermi surface.", "These are the figures of the magnetic order that is given, and can change much with that order.", "The remaining notes are on the crystal's structure and ground state.", "r²SCAN can make the volume of a compound of divalent Eu 5% too small. It also binds trivalent Eu too weakly, by about 0.6 eV for each Eu atom beyond its usual error, in our test against measurement.", "r²SCAN can choose the wrong magnetic order in a metal."], "caution": "Some of these results are doubtful; see the notes after them.", "structure": {"cell": {"a": 12.888, "b": 5.043, "c": 6.338, "beta": 100.46}, "sites": [["Eu", "8f", 0.1139, 0.2216, 0.0898], ["F", "4e", 0, 0.9097, 0.25], ["F", "8f", 0.0796, 0.3569, 0.4308], ["F", "8f", 0.2177, 0.0762, 0.835]], "relaxed_in": "r²SCAN", "starting_structure": "a guess, made by putting other elements into another crystal's structure, and relaxing or resizing it with learned potentials"}, "values": {"plasma_frequency_eV": 0.19, "rms_fermi_velocity_1e5_m_per_s": 0.1, "resistivity_times_mean_free_path_1e-16_ohm_m2": 136, "lowest_plasma_frequency_eV": 0.14, "highest_plasma_frequency_eV": 0.22, "resistivity_times_mean_free_path_along_best_axis_1e-16_ohm_m2": 109, "resistivity_times_mean_free_path_along_worst_axis_1e-16_ohm_m2": 235, "spin_polarisation_of_current_percent": 100}, "ground_state": {"method": "r²SCAN", "program": "dft", "energy_above_hull_meV_per_atom": 23, "magnetic_order": "ferromagnetic", "kind_of_order_is_decided_in_this_method": false}, "notes_on_the_results": {"notes": ["The plasma frequency is 0.22 eV at 12° from the normal to the ab plane, 0.21 along b and 0.14 at 12° from a, with a root mean square of 0.19.", "The resistivity times λ is 109 × 10⁻¹⁶ Ω m² at 16° from the normal to the ab plane, 116 along b and 235 at 16° from a, with a harmonic mean of 136.", "The mean plasma frequency is 0.19 eV for the majority spin and 0.00 eV for the minority spin, which add in squares. In these sums the two spins have 2.29 and 0.00 states per eV and atom. With one relaxation time, the current's spin polarisation is 100%, in favour of the majority spin.", "A plasma frequency under 0.2 eV may be mostly the k-mesh's noise.", "The remaining notes are on the crystal's structure and ground state.", "The crystal lies 23 meV per atom above another structure of this formula, one from our own calculations in space group C2/c too but with its atoms arranged differently.", "Its Eu has a moment of about 6 μB, which marks it as trivalent, or nearly so. The real trivalent ion has no moment in its ground state, since its orbital moment, which is left out here, cancels its spin. r²SCAN also puts its one empty majority-spin 4f level at or just above the Fermi level, which closes any real gap or makes it far too narrow.", "The magnetic order is undecided, since the lowest states are too close to rank with confidence.", "r²SCAN puts europium's filled 4f states too high, which often closes a gap, and then makes its magnetic order unreliable. In that functional the crystal's electrons nearly fill whole bands, so the real one may well be a semiconductor."]}, "run_times": {"this_property": ["r²SCAN single point with band energies, 6 runs (14 atoms, 480 k-points, spin-polarised): from 36 s (bands at 320 k-points) to 81 s (bands at 328 k-points) on 16 vCPUs, summing to 6.0 min.", "BoltzTraP2, band interpolation and Boltzmann transport, 3 runs (14 atoms, 9 bands): from 5 s (102 irreducible k-points) to 8 s (768 irreducible k-points) on 4 vCPUs (AMD EPYC), summing to 18 s.", "Together these used 97 vCPU-minutes."]}}